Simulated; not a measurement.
{"formula": "HfRhIrSn", "space_group": "F-43m", "property": "relaxed structure and formation energy", "method": {"name": "r²SCAN", "program": "dft", "known_error": "On alloys and other crystals with few anions or none in our tests, it missed measured formation enthalpies by 0.05 eV per atom and volumes by 1.5% on average. Its competing phases and elements may have used any of our builds. Put on one zero, their energies agreed within 0.13 meV per atom in nine of ten, but about one magnetic run in fifty ended in another state."}, "notes": ["A learned potential took the relaxation's first steps, and DFT finished it. No distortion of lower symmetry was looked for, except any that an order of spins or orbitals brings, so the crystal may be unstable against one.", "The values with spin–orbit coupling rest on a further run, with no atom moved and the spins started along c. All the others leave it out.", "The hull is built from a list of measured and predicted phases of these elements, in the same method. Most of those were relaxed by a learned potential and then loosely by DFT, which in a few left the potential's cell as it was.", "In our tests the cohesive energies of 22 transition metals missed by 0.4 eV per atom on average, and a compound carries its elements' errors in proportion.", "The states at the Fermi level are averaged over about 0.1 eV.", "The formation energy is relative to hcp Hf, fcc Rh, fcc Ir and grey Sn.", "Our list of phases has no other structure of this formula, so none was compared.", "r²SCAN puts grey tin, the reference for Sn, about 0.1 eV per atom too far below white tin, the metal (against the real difference in Mehl et al., arXiv:2010.07168). So a metal's formation energy can be about 0.1 eV too high for each Sn atom, as our fit to measured intermetallics also finds, with a wide scatter. That changes its energy above the hull only where elemental Sn is a competing phase.", "The magnetic orders were compared without spin–orbit coupling, which is strong on Rh, and can change which is lowest."], "caution": "Some of these results are doubtful; see the notes after them.", "structure": {"cell": {"a": 6.478}, "sites": [["Hf", "4a", 0, 0, 0], ["Rh", "4c", 0.25, 0.25, 0.25], ["Ir", "4d", 0.75, 0.75, 0.75], ["Sn", "4b", 0.5, 0.5, 0.5]], "relaxed_in": "r²SCAN", "before_relaxation": {"source": "a calculated one from the Alexandria database", "space_group": "F-43m", "cell": {"a": 6.52}, "sites": [["Hf", "4a", 0, 0, 0], ["Rh", "4c", 0.25, 0.25, 0.25], ["Ir", "4d", 0.75, 0.75, 0.75], ["Sn", "4b", 0.5, 0.5, 0.5]]}}, "values": {"formation_energy_eV_per_atom": -0.707, "energy_above_hull_meV_per_atom": 120, "cohesive_energy_eV_per_atom": 6.25, "band_gap_eV": 0.0, "states_at_fermi_level_per_eV_per_atom": 0.44, "unenhanced_sommerfeld_coefficient_mJ_per_K2_per_mol_of_atoms": 1.03, "density_g_per_cm3": 14.47, "volume_Å3_per_atom": 16.99, "magnetic_order": "antiferromagnetic", "kind_of_order_is_decided_in_this_method": true, "net_moment_μB_per_formula_unit": 0.0, "formation_energy_with_spin_orbit_eV_per_atom": -0.7, "band_gap_with_spin_orbit_eV": 0.0, "states_at_fermi_level_with_spin_orbit_per_eV_per_atom": 0.37, "dimensions_of_bonding": 3, "is_polar": false, "nearest_neighbours_Å": {"Hf–Ir": 2.81, "Hf–Rh": 2.81, "Rh–Sn": 2.81}, "neighbours": {"Hf": "4 Rh at 2.81 Å, 4 Ir at 2.81 Å and 6 Sn at 3.24 Å", "Rh": "4 Sn at 2.81 Å, 4 Hf at 2.81 Å and 6 Ir at 3.24 Å", "Ir": "4 Hf at 2.81 Å, 4 Sn at 2.81 Å and 6 Rh at 3.24 Å", "Sn": "4 Rh at 2.81 Å, 4 Ir at 2.81 Å and 6 Hf at 3.24 Å"}, "lowest_mixture_of_other_formulas": [{"formula": "Hf3Ir4Sn3", "space_group": "P3m1", "share_of_atoms": 0.469, "formation_energy_eV_per_atom": -0.835, "structure_is_from": "our own calculations"}, {"formula": "Hf2Rh5Sn", "space_group": "Pbam", "share_of_atoms": 0.338, "formation_energy_eV_per_atom": -0.919, "structure_is_from": "Alexandria"}, {"formula": "Hf2Ir5Sn", "space_group": "Pbam", "share_of_atoms": 0.1, "formation_energy_eV_per_atom": -0.828, "structure_is_by_analogy": true}, {"formula": "Rh5Sn7", "space_group": "I4mm", "share_of_atoms": 0.094, "formation_energy_eV_per_atom": -0.453, "structure_is_by_analogy": true}], "energy_above_that_mixture_meV_per_atom": 120}, "notes_on_the_results": {"notes": ["DFT often gives a metal weak moments that the real one lacks, so this one's may not be real."]}, "run_times": {"relaxation_and_ground_state": ["The learned potential PET-MAD, first guess at the structure, which DFT may not use (4 atoms): 11 s on 4 vCPUs (AMD EPYC).", "r²SCAN single point, 10 runs: from 8 s (4 atoms, 5×5×5 k-mesh, spin-polarised) to 38 s (8 atoms, 256 k-points, spin-polarised, light settings) on 4 vCPUs (Intel Xeon), summing to 3.3 min.", "r²SCAN single point (8 atoms, 1,728 k-points, spin-polarised): 39 s on 16 vCPUs (Intel Xeon).", "r²SCAN relaxation, 4 runs (4 atoms): from 11 s (8×8×8 k-mesh, 2 steps) to 35 s (15×15×15 k-mesh, 4 steps) on 4 vCPUs (Intel Xeon), summing to 91 s.", "r²SCAN single point with band energies (8 atoms, 1,728 k-points, bands at 154 k-points, spin-polarised): 40 s on 16 vCPUs (Intel Xeon).", "r²SCAN single point with density of states (8 atoms, 196 k-points, 1,568-point k-mesh for the density of states, spin-polarised): 20 s on 16 vCPUs (Intel Xeon).", "r²SCAN+SOC single point with density of states (8 atoms, 196 k-points, 1,568-point k-mesh for the density of states): 1.8 min on 16 vCPUs (Intel Xeon).", "Together these used 75 vCPU-minutes."]}}